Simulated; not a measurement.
{"formula": "Hf3Ga2Sb", "space_group": "Pbcm", "property": "plasma frequency and Fermi velocity", "method": {"name": "r²SCAN", "program": "The DFT code and BoltzTraP2 26.3.1", "known_error": "In our tests on 28 metals, its plasma frequencies missed the measured ones by 13% in the median and were mostly too high, most of all in the magnets Fe and FeSn, at 1.7 and 2.6 times the measured."}, "notes": ["BoltzTraP2 interpolated the bands from 1384 irreducible k-points. The sums over the Fermi surface are at 300 K, without spin–orbit coupling. The plasma frequency is Drude's, unscreened. All electrons are taken to have one mean free path λ, which isn't calculated. Correlations that make electrons heavier are left out."], "structure": {"cell": {"a": 9.324, "b": 8.7, "c": 5.653}, "sites": [["Hf", "4c", 0.118, 0.25, 0], ["Hf", "4d", 0.1976, 0.619, 0.25], ["Hf", "4d", 0.3905, 0.0296, 0.25], ["Ga", "4c", 0.5723, 0.25, 0], ["Ga", "4d", 0.3557, 0.3566, 0.25], ["Sb", "4d", 0.0871, 0.9474, 0.25]], "relaxed_in": "r²SCAN", "starting_structure": "a calculated one from the Materials Cloud three-dimensional crystals database, as copied in the data set Massive Atomic Diversity"}, "values": {"plasma_frequency_eV": 2.52, "rms_fermi_velocity_1e5_m_per_s": 3.16, "resistivity_times_mean_free_path_1e-16_ohm_m2": 26.7, "lowest_plasma_frequency_eV": 1.77, "highest_plasma_frequency_eV": 3.4, "resistivity_times_mean_free_path_along_best_axis_1e-16_ohm_m2": 16.0, "resistivity_times_mean_free_path_along_worst_axis_1e-16_ohm_m2": 50.0}, "ground_state": {"method": "r²SCAN", "program": "dft", "energy_above_hull_meV_per_atom": 0, "magnetic_order": "none"}, "notes_on_the_results": {"notes": ["The plasma frequency is 3.40 eV along c, 2.08 along a and 1.77 along b, with a root mean square of 2.52. On their own k-mesh, these sums have 0.46 states per eV and atom at the Fermi level.", "The resistivity times λ is 16.0 × 10⁻¹⁶ Ω m² along c, 33.6 along a and 50.0 along b, with a harmonic mean of 26.7."]}, "run_times": {"this_property": ["r²SCAN single point with band energies, 10 runs (24 atoms, 90 k-points): from 27 s (bands at 40 k-points) to 2.9 min (bands at 564 k-points) on 16 vCPUs (AMD EPYC), summing to 17 min.", "BoltzTraP2, band interpolation and Boltzmann transport, 5 runs (24 atoms): from 4 s (10 bands, 40 irreducible k-points) to 13 s (10 bands, 1,384 irreducible k-points) on 4 vCPUs (AMD EPYC), summing to 32 s.", "Together these used 4.6 vCPU-hours."]}}